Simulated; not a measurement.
{"molecule": "CoF(CO)3", "what": "How tricarbonylfluorocobalt ionises, takes up an electron and breaks into ions, in the gas", "formula": "C3CoFO3", "ligands": {"CO": "carbonyl"}, "about": "Each species is calculated as one molecule in vacuum, in its lowest form found. Molecules are chosen to fill series, and some have never been made.", "series": ["The ions of MF(CO)3, in the gas", "The ions of Co(CO)3X, in the gas", "The ions of CoF(CO)ₙ, in the gas", "Ions by the loss of F from MF(CO)3, in the gas", "Ions by the loss of X from Co(CO)3X, in the gas", "Ions by the loss of F from CoF(CO)ₙ, in the gas", "Ions by the loss of CO from MF(CO)3, in the gas", "Ions by the loss of CO from Co(CO)3X, in the gas", "Ions by the loss of CO from CoF(CO)ₙ, in the gas"], "method": {"program": "PySCF 2.15.1, with density fitting. Our own code converges most of its orbitals, by direct minimisation, moves the atoms, and does some of its sums in a faster order.", "structures": "Relaxed in ωB97X-D3(BJ) and def2-TZVP (def2-SVP on C and H past 12 atoms), with core potentials beyond Kr, and with diffuse s and p functions for an anion. Differences of its forces gave the harmonic vibrations. Hirshfeld's charges and spins rest on spherical, spin-restricted Hartree–Fock atoms in their ground configurations, with fractional fillings.", "search": "A neutral's shapes, conformers and spins were searched with the learned potential OrbMol-v2, and then with DFT. Each ion was relaxed in its likely spins, first in def2-SVP, from the neutral's structure, from forms that the potential proposed and, with up to 8 atoms, from stretched and bent ones. It's the lowest form that any start reached, even if its bonds changed. Other isomers weren't searched for, and may lie lower.", "energies": "Differences of single points on those structures, with all electrons and scalar relativity (X2C), in x2c-TZVPPall with diffuse s, p and d functions (on H, x2c-TZVPall with a diffuse s). Each electronic state is the lowest found in ωB97X-D3(BJ), and the other methods start from it. Open shells are unrestricted, and so is a singlet where that was found to lower it. The main method is ωB97M-V, whose VV10 term is added after convergence, and B2GP-PLYP is a double hybrid. Each species has the spin that is lowest in ωB97M-V, unless all three other functionals put another lower. PBE0, and r²SCAN more so, tend to spread a hole or an extra electron too widely, which makes such ions too stable. An anion counts only if it holds its electron, in ωB97M-V and at its own structure, since the energy of one that doesn't depends on the basis.", "CCSD(T)": "On BHandHLYP's determinant of the same state, in x2c-QZVPPall with diffuse s to f functions (on H, x2c-TZVPPall with diffuse s and p). The empty orbitals are cut to the natural ones with fillings over about 10⁻⁴, and MP2 adds the rest. The valence is correlated, with the outer core of groups 1 to 12 and the filled d shell of groups 13 and 14. It isn't extrapolated to a complete basis.", "shared_terms": "Every method's value includes the same spin–orbit shift, from two-component X2C with Boettger's screening, in a split-valence basis, with 30% exact and 70% non-collinear Slater exchange, whose spin part is scaled where a transition metal's spin would otherwise change. In tests that scaling itself lowered a state by up to 0.14 eV (2% of an ionisation energy), and which states had it isn't recorded. The shift can also miss much of a degenerate level's lowering, which matters most in small radicals of heavy metals. Adiabatic values and thresholds are for 0 K, with the same unscaled zero-point energies. Vertical ones have none. An affinity is positive where the anion lies below the neutral.", "neutrals_whose_search_was_refined_in_PBE0-D3(BJ)_in_dft": ["Co(CO)3", "CoF(CO)2", "CO"]}, "checks_against_measurements": ["On 24 measured vertical ionisation energies of transition metals' compounds (d⁰ and d¹⁰ halides and oxides, metallocenes and two carbonyls), ωB97M-V is off by a mean of 0.22 eV (2.3%), which passes the limit of 5% that was set beforehand, as do its trends. It had no case like this one, so this counts as unchecked.", "On 23 measured adiabatic ionisation energies of transition metals' compounds (small oxides, carbonyls, Cp compounds and three monofluorides), ωB97M-V is off by a mean of 0.22 eV (2.9%), which passes the limit of 5% that was set beforehand, as do its trends. It had no case like this one, so this counts as unchecked.", "On 36 measured adiabatic electron affinities of transition metals' compounds (mostly oxides and carbonyls, with only two halides), ωB97M-V is off by a mean of 0.20 eV (9.8%), which passes the limit of 12% that was set beforehand, as do its trends. It had no case like this one, so this counts as unchecked.", "On 14 measured vertical detachment energies (two thirds of them of metal halides' closed-shell anions), ωB97M-V is off by a mean of 0.13 eV (2.7%), but that is too few to judge. It gave no value for 1 more. Its mean signed error is -2.0%, and its largest is 0.22 eV. Its differences between related molecules are 17% off, and 5 of the 5 that are clearly not zero have the right sign. The other methods' mean errors are PBE0-D3(BJ) 11.1% on 14, r²SCAN-D4 15.0% on 14, B2GP-PLYP-D3(BJ) 5.4% on 14, CCSD(T) 1.2% on 14.", "On 16 measured thresholds of dissociative ionisation (of halomethanes, three hydrides and three carbonyls), ωB97M-V is off by a mean of 0.25 eV (2.1%), which passes the limit of 3% that was set beforehand, as do its trends. It had no case like this one, so this counts as unchecked.", "Vertical affinities and the other thresholds have no check of their own."], "check_of_the_search": "120 of these molecules, of up to 25 atoms, were drawn at random and calculated again from other starts, with twice the search. Of 63 main-group ones, 59 kept their ionisation energies and adiabatic affinity within 0.05 eV (about 0.5% of an ionisation energy), and in 1 a value changed by over 0.2 eV or only one search found the ion. Of 57 with a transition metal, 54 kept their ionisation energies and adiabatic affinity within 0.05 eV (about 0.5% of an ionisation energy), and in none a value changed by over 0.2 eV or only one search found the ion.", "check_in_a_second_code": "Psi4 1.11 repeated ωB97M-V's single points for 56 small molecules drawn at random, from its own first guess and with no search for the electronic state. Of 99 adiabatic ionisation energies and affinities, 88 agree within 0.02 eV (about 0.2% of an ionisation energy, or 1% of an affinity), and 9 differ by over 0.1 eV. In 8 of those Psi4's total energies are the higher, as they would be if it stopped in a higher state. The median difference is 0.3 meV. ", "doubts": ["Some of these results are doubtful; see the notes after them."], "ionisation": {"vertical_ionisation_energy": {"eV": {"ωB97M-V": 8.72, "PBE0-D3(BJ)": 8.85, "r²SCAN-D4": 9.18, "B2GP-PLYP-D3(BJ)": 9.12, "CCSD(T)": 8.87}, "agreement": "They agree on its sign, and span 0.46 eV (5% of ωB97M-V's).", "of_which_eV": {"spin–orbit": 0.0}}, "adiabatic_ionisation_energy": {"eV": {"ωB97M-V": 8.0, "PBE0-D3(BJ)": 8.29, "r²SCAN-D4": 8.9, "B2GP-PLYP-D3(BJ)": 8.48, "CCSD(T)": 8.33}, "agreement": "They agree on its sign, and span 0.90 eV (11% of ωB97M-V's).", "of_which_eV": {"zero-point": -0.01, "spin–orbit": 0.0}}, "the_ion's_relaxation_from_the_neutral's_structure_in_ωB97M-V_eV": -0.71, "the_orbital_that_is_emptied_in_ωB97M-V": {"percent_on": {"Co 3d": 63, "C 2p": 13, "O 2p": 10, "F 2p": 9}, "rms_radius_Å": 1.4, "without_that_electron_it_is_a": "quartet"}}, "attachment": {"vertical_electron_affinity": {"eV": {"ωB97M-V": 0.81, "PBE0-D3(BJ)": 1.02, "r²SCAN-D4": 1.32, "B2GP-PLYP-D3(BJ)": -0.04, "CCSD(T)": 0.98}, "agreement": "They leave its sign open, as one is within 0.05 eV of zero, and span 1.36 eV (168% of ωB97M-V's).", "of_which_eV": {"spin–orbit": 0.01}}, "adiabatic_electron_affinity": {"eV": {"ωB97M-V": 1.37, "PBE0-D3(BJ)": 1.63, "r²SCAN-D4": 2.14, "B2GP-PLYP-D3(BJ)": 1.38, "CCSD(T)": 1.81}, "agreement": "They agree on its sign, and span 0.77 eV (56% of ωB97M-V's).", "of_which_eV": {"zero-point": 0.01, "spin–orbit": 0.0}}, "anion's_vertical_detachment_energy": {"eV": {"ωB97M-V": 2.03, "PBE0-D3(BJ)": 2.19, "r²SCAN-D4": 2.48, "B2GP-PLYP-D3(BJ)": 1.59, "CCSD(T)": 2.26}, "agreement": "They agree on its sign, and span 0.89 eV (44% of ωB97M-V's).", "of_which_eV": {"spin–orbit": 0.0}}, "the_ion's_relaxation_from_the_neutral's_structure_in_ωB97M-V_eV": -0.56, "the_extra_electron's_orbital_in_the_relaxed_anion_in_ωB97M-V": {"percent_on": {"Co 3d": 67, "C 2p": 14, "O 2p": 7, "F 2p": 5, "C 2s": 5}, "rms_radius_Å": 1.4, "without_that_electron_it_is_a": "triplet"}}, "breaking": {"a_threshold_is": "The least energy that an electron has to bring, for two parts at rest in their lowest forms. An ion can appear later than that, since no barrier or rate of breaking is calculated, and attachment happens only at the molecule's resonances, which aren't calculated either. A negative threshold means that the step gives out energy. To break a bond into neutrals or an ion pair, an electron usually has to excite the molecule first, which can take several eV more than the energy given. Only the breaks that are listed were calculated, and another, such as one within a ligand or the loss of H2 or HX, may need less.", "breaks": [{"parts": [{"species": "Co(CO)3", "name": "tricarbonylcobalt", "spins": {"Co(CO)3": "doublet", "Co(CO)3⁺": "triplet", "Co(CO)3⁻": "singlet"}, "in_ωB97M-V_eV": {"adiabatic ionisation energy": 6.86, "adiabatic electron affinity": 1.27}}, {"species": "F", "name": "fluorine atom", "spins": {"F": "doublet", "F⁺": "triplet", "F⁻": "singlet"}, "in_ωB97M-V_eV": {"adiabatic ionisation energy": 17.43, "adiabatic electron affinity": 3.34}}], "thresholds": [{"bond dissociation energy at 0 K": "CoF(CO)3 → Co(CO)3 + F", "eV": {"ωB97M-V": 4.34, "PBE0-D3(BJ)": 4.11, "r²SCAN-D4": 4.13, "B2GP-PLYP-D3(BJ)": 4.22, "CCSD(T)": 4.28}, "agreement": "They agree on its sign, and span 0.23 eV (5% of ωB97M-V's).", "of_which_eV": {"zero-point": -0.03, "spin–orbit": 0.0}}, {"dissociative ionisation": "e⁻ + CoF(CO)3 → Co(CO)3⁺ + F + 2 e⁻", "eV": {"ωB97M-V": 11.2, "PBE0-D3(BJ)": 11.33, "r²SCAN-D4": 11.94, "B2GP-PLYP-D3(BJ)": 11.21, "CCSD(T)": 11.58}, "agreement": "They agree on its sign, and span 0.74 eV (7% of ωB97M-V's).", "of_which_eV": {"zero-point": -0.05, "spin–orbit": -0.01}, "dissociation_energy_of_CoF(CO)3⁺_into_these_in_ωB97M-V_eV": 3.21}, {"dissociative ionisation": "e⁻ + CoF(CO)3 → Co(CO)3 + F⁺ + 2 e⁻", "eV": {"ωB97M-V": 21.77, "PBE0-D3(BJ)": 21.54, "r²SCAN-D4": 21.66, "B2GP-PLYP-D3(BJ)": 21.59, "CCSD(T)": 21.6}, "agreement": "They agree on its sign, and span 0.23 eV (1% of ωB97M-V's).", "of_which_eV": {"zero-point": -0.03, "spin–orbit": 0.0}, "dissociation_energy_of_CoF(CO)3⁺_into_these_in_ωB97M-V_eV": 13.78}, {"dissociative attachment": "e⁻ + CoF(CO)3 → Co(CO)3⁻ + F", "eV": {"ωB97M-V": 3.07, "PBE0-D3(BJ)": 2.58, "r²SCAN-D4": 2.02, "B2GP-PLYP-D3(BJ)": -0.75, "CCSD(T)": 2.06}, "agreement": "They disagree on its sign, and span 3.82 eV (124% of ωB97M-V's).", "of_which_eV": {"zero-point": -0.03, "spin–orbit": 0.0}, "dissociation_energy_of_CoF(CO)3⁻_into_these_in_ωB97M-V_eV": 4.44}, {"dissociative attachment": "e⁻ + CoF(CO)3 → Co(CO)3 + F⁻", "eV": {"ωB97M-V": 1.01, "PBE0-D3(BJ)": 0.89, "r²SCAN-D4": 0.85, "B2GP-PLYP-D3(BJ)": 0.87, "CCSD(T)": 0.93}, "agreement": "They agree on its sign, and span 0.16 eV (16% of ωB97M-V's).", "of_which_eV": {"zero-point": -0.03, "spin–orbit": 0.0}, "dissociation_energy_of_CoF(CO)3⁻_into_these_in_ωB97M-V_eV": 2.38}, {"ion pair": "e⁻ + CoF(CO)3 → Co(CO)3⁺ + F⁻ + e⁻", "eV": {"ωB97M-V": 7.87, "PBE0-D3(BJ)": 8.11, "r²SCAN-D4": 8.66, "B2GP-PLYP-D3(BJ)": 7.86, "CCSD(T)": 8.23}, "agreement": "They agree on its sign, and span 0.80 eV (10% of ωB97M-V's).", "of_which_eV": {"zero-point": -0.05, "spin–orbit": 0.0}}]}, {"parts": [{"species": "CoF(CO)2", "name": "dicarbonylfluorocobalt", "spins": {"CoF(CO)2": "triplet", "CoF(CO)2⁺": "quartet", "CoF(CO)2⁻": "doublet"}, "in_ωB97M-V_eV": {"adiabatic ionisation energy": 8.29, "adiabatic electron affinity": 1.41}}, {"species": "CO", "name": "carbon monoxide", "spins": {"CO": "singlet", "CO⁺": "doublet"}, "in_ωB97M-V_eV": {"adiabatic ionisation energy": 14.21}, "notes": ["No form of CO⁻ was found that holds its electron and lies less than 1 eV above CO, in ωB97X-D3(BJ) and without zero-point energy."]}], "thresholds": [{"bond dissociation energy at 0 K": "CoF(CO)3 → CoF(CO)2 + CO", "eV": {"ωB97M-V": 0.79, "PBE0-D3(BJ)": 0.94, "r²SCAN-D4": 1.17, "B2GP-PLYP-D3(BJ)": 0.98, "CCSD(T)": 1.02}, "agreement": "They agree on its sign, and span 0.38 eV (48% of ωB97M-V's).", "of_which_eV": {"zero-point": -0.07, "spin–orbit": 0.0}}, {"dissociative ionisation": "e⁻ + CoF(CO)3 → CoF(CO)2⁺ + CO + 2 e⁻", "eV": {"ωB97M-V": 9.07, "PBE0-D3(BJ)": 9.46, "r²SCAN-D4": 10.23, "B2GP-PLYP-D3(BJ)": 9.6, "CCSD(T)": 9.5}, "agreement": "They agree on its sign, and span 1.16 eV (13% of ωB97M-V's).", "of_which_eV": {"zero-point": -0.07, "spin–orbit": 0.0}, "dissociation_energy_of_CoF(CO)3⁺_into_these_in_ωB97M-V_eV": 1.08}, {"dissociative ionisation": "e⁻ + CoF(CO)3 → CoF(CO)2 + CO⁺ + 2 e⁻", "eV": {"ωB97M-V": 15.0, "PBE0-D3(BJ)": 14.92, "r²SCAN-D4": 15.0, "B2GP-PLYP-D3(BJ)": 15.01, "CCSD(T)": 15.01}, "agreement": "They agree on its sign, and span 0.09 eV (1% of ωB97M-V's).", "of_which_eV": {"zero-point": -0.07, "spin–orbit": 0.0}, "dissociation_energy_of_CoF(CO)3⁺_into_these_in_ωB97M-V_eV": 7.01}, {"dissociative attachment": "e⁻ + CoF(CO)3 → CoF(CO)2⁻ + CO", "eV": {"ωB97M-V": -0.62, "PBE0-D3(BJ)": -0.69, "r²SCAN-D4": -0.89, "B2GP-PLYP-D3(BJ)": -0.59, "CCSD(T)": -0.9}, "agreement": "They agree on its sign, and span 0.31 eV (50% of ωB97M-V's).", "of_which_eV": {"zero-point": -0.08, "spin–orbit": 0.0}, "dissociation_energy_of_CoF(CO)3⁻_into_these_in_ωB97M-V_eV": 0.75}, {"ion pair": "e⁻ + CoF(CO)3 → CoF(CO)2⁻ + CO⁺ + e⁻", "eV": {"ωB97M-V": 13.6, "PBE0-D3(BJ)": 13.29, "r²SCAN-D4": 12.95, "B2GP-PLYP-D3(BJ)": 13.43, "CCSD(T)": 13.1}, "agreement": "They agree on its sign, and span 0.65 eV (5% of ωB97M-V's).", "of_which_eV": {"zero-point": -0.07, "spin–orbit": 0.0}}]}], "notes": ["In ωB97M-V the lowest dissociative ionisation here is e⁻ + CoF(CO)3 → CoF(CO)2⁺ + CO + 2 e⁻, at 9.07 eV. It's the lowest in the other methods too.", "In ωB97M-V the lowest dissociative attachment here is e⁻ + CoF(CO)3 → CoF(CO)2⁻ + CO, at -0.62 eV. Another is lower in B2GP-PLYP-D3(BJ)."]}, "structures": [{"species": "CoF(CO)3", "spin": "triplet", "⟨S²⟩_in_ωB97M-V": 2.06, "spins_relaxed": ["singlet", "triplet"], "electronic_energies_of_other_low_spins_over_this_one_eV": {"singlet": {"ωB97M-V": 0.5, "PBE0-D3(BJ)": 0.5, "r²SCAN-D4": 0.31, "B2GP-PLYP-D3(BJ)": -0.28}}, "starts_relaxed": {"by the learned potential": 34, "by DFT": 10}, "in_ωB97X-D3(BJ)": {"parts": [{"part": "Co", "count": 1, "Hirshfeld_charge_e": 0.14, "Hirshfeld_spin": 1.89}, {"part": "F", "count": 1, "distances_Å": {"Co–F": 1.804}, "Hirshfeld_charge_e": -0.36, "Hirshfeld_spin": 0.13}, {"part": "CO", "count": 3, "distances_Å": {"Co–C": 1.917}, "Hirshfeld_charge_e": 0.07, "Hirshfeld_spin": -0.01}], "angles_degrees": {"C–Co–C": [99], "C–Co–F": [118, 119]}, "zero_point_energy_eV": 0.671, "harmonic_wavenumbers_cm⁻¹": "54 60 75 76 80 268 304 305 338 349 350 444 445 449 609 2184 2185 2241", "atoms_Å": "Co 0.000 0.000 0.000; F 0.318 -1.698 -0.522; C -1.806 0.507 0.394; O -2.882 0.763 0.617; C 0.458 1.430 -1.190; O 0.743 2.243 -1.920; C 0.843 0.660 1.588; O 1.356 1.012 2.530"}}, {"species": "CoF(CO)3⁺", "spin": "quartet", "⟨S²⟩_in_ωB97M-V": 3.76, "spins_relaxed": ["doublet", "quartet"], "electronic_energies_of_other_low_spins_over_this_one_eV": {"doublet": {"ωB97M-V": 0.28, "PBE0-D3(BJ)": 0.24, "r²SCAN-D4": -0.09, "B2GP-PLYP-D3(BJ)": 0.29}}, "starts_relaxed": {"by the learned potential": 40, "by DFT": 17}, "in_ωB97X-D3(BJ)": {"parts": [{"part": "Co", "count": 1, "Hirshfeld_charge_e": 0.44, "Hirshfeld_spin": 2.6}, {"part": "F", "count": 1, "distances_Å": {"Co–F": 1.732}, "Hirshfeld_charge_e": -0.25, "Hirshfeld_spin": 0.25}, {"part": "CO", "count": 3, "distances_Å": {"Co–C": 2.096}, "Hirshfeld_charge_e": 0.27, "Hirshfeld_spin": 0.05}], "angles_degrees": {"C–Co–C": [109], "C–Co–F": [110]}, "zero_point_energy_eV": 0.663, "harmonic_wavenumbers_cm⁻¹": "50 56 62 83 89 241 254 275 275 288 290 323 327 327 707 2345 2346 2352", "atoms_Å": "Co 0.000 0.000 0.000; F 0.311 -1.629 -0.501; C -2.050 0.246 0.362; O -3.149 0.292 0.531; C 0.594 1.330 -1.507; O 0.933 1.968 -2.355; C 1.065 0.420 1.756; O 1.662 0.562 2.686"}}, {"species": "CoF(CO)3⁻", "spin": "doublet", "⟨S²⟩_in_ωB97M-V": 0.86, "spins_relaxed": ["doublet", "quartet"], "starts_relaxed": {"by the learned potential": 40, "by DFT": 9}, "in_ωB97X-D3(BJ)": {"parts": [{"part": "Co", "count": 1, "Hirshfeld_charge_e": -0.06, "Hirshfeld_spin": 1.13}, {"part": "F", "count": 1, "distances_Å": {"Co–F": 1.917}, "Hirshfeld_charge_e": -0.46, "Hirshfeld_spin": 0.06}, {"part": "CO", "count": 2, "distances_Å": {"Co–C": 1.796}, "Hirshfeld_charge_e": -0.17, "Hirshfeld_spin": -0.08}, {"part": "CO", "count": 1, "distances_Å": {"Co–C": 1.811}, "Hirshfeld_charge_e": -0.13, "Hirshfeld_spin": -0.03}], "angles_degrees": {"C–Co–C": [99, 116], "C–Co–F": [111, 121]}, "zero_point_energy_eV": 0.664, "harmonic_wavenumbers_cm⁻¹": "52 62 65 86 102 291 306 346 397 424 461 484 492 511 556 1988 1998 2095", "atoms_Å": "Co 0.000 0.000 0.000; F 0.523 -1.779 -0.485; C -1.765 0.091 0.316; O -2.876 0.283 0.561; C 0.137 1.367 -1.180; O 0.220 2.242 -1.921; C 1.060 0.653 1.295; O 1.653 1.181 2.131"}}], "notes_on_the_results": {"doubts": ["ωB97M-V is 1.02 eV from CCSD(T) for e⁻ + CoF(CO)3 → Co(CO)3⁻ + F (and over 0.35 eV for the adiabatic electron affinity and 4 more thresholds), so the main value is unsure.", "CCSD(T) is unsure, since its triples move it by 1.26 eV for e⁻ + CoF(CO)3 → Co(CO)3⁻ + F (and over 0.6 eV for the adiabatic ionisation energy and 2 more thresholds).", "The double hybrid lies 2.77 eV outside the other functionals' range for e⁻ + CoF(CO)3 → Co(CO)3⁻ + F (and over 0.6 eV for the vertical electron affinity). Either side may be wrong, as where one determinant describes a species badly.", "The methods disagree on the spin of CoF(CO)3: the singlet is lower in B2GP-PLYP-D3(BJ), by up to 0.28 eV. The relaxed CoF(CO)3 is taken as the triplet in every method.", "In the reference determinant of B2GP-PLYP-D3(BJ), CoF(CO)3 is a mixture of spins (⟨S²⟩ is 2.27, against 2.00 for a pure triplet), which makes B2GP-PLYP-D3(BJ) less sure.", "The methods disagree on the spin of CoF(CO)3⁺: the doublet is lower in r²SCAN-D4, by up to 0.09 eV. The relaxed CoF(CO)3⁺ is taken as the quartet in every method.", "In the reference determinant of CCSD(T), CoF(CO)3⁻ is a mixture of spins (⟨S²⟩ is 1.38, against 0.75 for a pure doublet), which makes CCSD(T) and B2GP-PLYP-D3(BJ) less sure.", "In the reference determinant of CCSD(T), Co(CO)3 is a mixture of spins (⟨S²⟩ is 1.08, against 0.75 for a pure doublet), which makes CCSD(T) and B2GP-PLYP-D3(BJ) less sure.", "In the reference determinant of B2GP-PLYP-D3(BJ), CoF(CO)2 is a mixture of spins (⟨S²⟩ is 2.24, against 2.00 for a pure triplet), which makes B2GP-PLYP-D3(BJ) less sure.", "In ωB97M-V, CoF(CO)2⁻ is a mixture of spins (⟨S²⟩ is 1.12, against 0.75 for a pure doublet), and no energy is corrected for that.", "In ωB97M-V, CoF(CO)3⁻ at the neutral's structure is a mixture of spins (⟨S²⟩ is 0.98, against 0.75 for a pure doublet), and no energy is corrected for that."]}, "run_times": ["search over shapes, conformers and spins, with the learned potential OrbMol-v2 (8 atoms): 50 s on 4 vCPUs (AMD EPYC).", "ωB97X-D3(BJ) relaxations of a neutral species, with its vibrations, and its single points in four functionals and with spin–orbit coupling, and its ions at that structure, its Hartree–Fock orbitals and its dipole in small fields, in PySCF, 2 runs (7 to 8 atoms): 992 to 1,713 s each on 8 vCPUs (AMD EPYC).", "CCSD(T) in a quadruple-zeta basis, in PySCF, 12 runs (7 to 8 atoms): 573 to 6,130 s each on 32 vCPUs (AMD EPYC, Intel Xeon).", "search over the ions' shapes, conformers and spins, with the learned potential OrbMol-v2, 3 runs (6 to 8 atoms): 31 to 50 s each on 4 vCPUs (AMD EPYC, Intel Xeon).", "ωB97X-D3(BJ) relaxations of a cation, with its vibrations, and its single points in four functionals and with spin–orbit coupling, in PySCF, 2 runs (7 to 8 atoms): 854 to 2,461 s each on 8 vCPUs (AMD EPYC).", "ωB97X-D3(BJ) relaxations of an anion, with its vibrations, and its single points in four functionals and with spin–orbit coupling, in PySCF, 2 runs (7 to 8 atoms): 1,098 to 2,270 s each on 8 vCPUs (AMD EPYC).", "ωB97X-D3(BJ) relaxations of a neutral species, with its vibrations, and its single points in four functionals and with spin–orbit coupling, and its ions at that structure, its Hartree–Fock orbitals and its dipole in small fields, in PySCF, 3 runs (1 to 6 atoms): 14 to 1,418 s each on 4 vCPUs (AMD EPYC).", "CCSD(T) in a quadruple-zeta basis, in PySCF, 5 runs (1 to 2 atoms): 7 to 11 s each on 4 vCPUs (AMD EPYC).", "ωB97X-D3(BJ) relaxations of a cation, with its vibrations, and its single points in four functionals and with spin–orbit coupling, in PySCF, 3 runs (1 to 6 atoms): 10 to 1,848 s each on 4 vCPUs (AMD EPYC).", "ωB97X-D3(BJ) relaxations of an anion, with its vibrations, and its single points in four functionals and with spin–orbit coupling, in PySCF, 2 runs (1 to 6 atoms): 13 to 2,101 s each on 4 vCPUs (AMD EPYC).", "CCSD(T) in a quadruple-zeta basis, in PySCF, 6 runs (6 atoms): 1,152 to 2,185 s each on 16 vCPUs (AMD EPYC, Intel Xeon).", "ωB97X-D3(BJ) relaxations of an anion, in PySCF (2 atoms): 14 s on 4 vCPUs (AMD EPYC)."]}